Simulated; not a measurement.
{"material": "amorphous Si₂₆Ti₁₂Ba₆Te₅₆ oxide", "family": "optical oxide films and glasses", "design": {"base": "Te", "second": "Ba", "second_percent": 6, "third": "Si", "third_percent": 26, "fourth": "Ti", "fourth_percent": 12}, "nominal_atomic_percent": {"Ba": 2.04, "O": 65.99, "Si": 8.84, "Te": 19.05, "Ti": 4.08}, "method": "One cell of this glass, which learned potentials quenched from the melt and DFT then relaxed. One cell's values scatter about the glass's. Springs kept the hot anions from pairing. So fast a quench leaves more disorder than a real glass has, and the composition may really crystallise or unmix. VASP then calculated the cells in r²SCAN+rVV10 at one k-point, without spin. A cell counts as relaxed if no force is over 0.15 eV/Å. A learned potential proposes how the ions follow a strain or a field, and directions in which it slides are pinned. That can leave one cell's modulus a fifth too high. The moduli are Voigt's averages, an upper bound. Neighbours are counted within 1.32 times the cation's usual distance to its three nearest anions, and their means are over the cations. The mean bond length averages each kind of bond's median. The formation energy is from the elements' crystals and molecules, whose runs had their own cutoff and k-meshes, with no correction. The electrons' responses are plain r²SCAN's. The spectrum is of independent electrons on a finer mesh, with the empty bands raised by HSE06's shift. Tauc's line is fitted where α is 30,000 to 200,000 per cm, and no gap is given where it ends well below the cells' lowest transitions. The index is at 633 nm, from ε∞ in a finite field, with that spectrum's dispersion.", "check_against_measurements": {"summary": "Against measurements on dense films and bulk glasses of oxides and oxynitrides, this method's mean error, and its root-mean-square error in a change, were: density 1% low and 5% (45 cases); Young's modulus 18% low and 21% (29 cases); index 1% high and 3% (34 cases); dielectric constant κ 3% low and 37% (76 cases); Tauc gap 13% low and 23% (31 cases, and 1 with no value). Over amorphous materials of all sorts, they were 1% high and 2% for 50 bond lengths, and 1% high and 13% for 53 coordination numbers. No formation energy or thermal conductivity was compared.", "properties": {"density": {"bar": "met", "least_change_taken_as_resolved": "12%"}, "Young's modulus": {"bar": "missed, with an error in a change of 21% (23% among films), against a bar of 11% and 64% for predicting no change", "least_change_taken_as_resolved": "26%"}, "refractive index": {"bar": "missed, with an error in a change of 4.1% among films, against a bar of 3.5% and 19% for predicting no change", "least_change_taken_as_resolved": "7%"}, "dielectric constant κ": {"bar": "missed, with an error in a change of 37% (45% among films), against a bar of 15% and 90% for predicting no change", "least_change_taken_as_resolved": "57%"}, "Tauc gap": {"bar": "missed, with an error in a change of 23%, against a bar of 9% and 39% for predicting no change", "least_change_taken_as_resolved": "26%"}, "mean bond length": {"bar": "missed, with an error in a change of 2.7% among films, against a bar of 2% and 22% for predicting no change", "least_change_taken_as_resolved": "4%"}, "mean coordination number": {"bar": "missed, with an error in a change of 13% (15% among films), against a bar of 10% and 69% for predicting no change", "least_change_taken_as_resolved": "17%"}}}, "atoms_in_the_cell": {"Ba": 2, "O": 64, "Si": 8, "Te": 19, "Ti": 4}, "density_g_per_cm3": 4.638, "youngs_modulus_gpa": 45.87, "mean_coordination": 4.485, "mean_bond_length_angstrom": 1.98, "formation_energy_ev_per_atom": -1.916, "bulk_modulus_gpa": 33.09, "shear_modulus_gpa": 18.074, "failures": [], "structure_from_the_learned_potential": {"cubic_cell_side_angstrom": 11.263, "positions_angstrom": {"Ba": [[1.791, 5.539, 9.988], [5.385, 0.553, 8.594]], "O": [[10.471, 7.816, 1.16], [6.026, 10.109, 3.514], [2.859, 3.727, 0.582], [6.684, 10.323, 6.607], [3.083, 6.644, 4.322], [7.186, 1.513, 5.956], [8.62, 6.67, 10.782], [4.236, 5.889, 10.928], [0.431, 5.866, 5.154], [7.75, 1.395, 3.541], [9.326, 2.427, 7.517], [8.613, 5.395, 1.802], [0.409, 10.199, 0.265], [3.555, 1.894, 2.546], [8.196, 0.18, 9.165], [7.866, 4.87, 7.926], [4.588, 1.456, 11.07], [7.077, 2.163, 1.095], [4.746, 8.784, 0.155], [5.215, 4.279, 1.833], [2.86, 4.348, 3.221], [10.314, 4.637, 8.804], [10.902, 5.517, 0.228], [5.44, 4.742, 6.428], [3.123, 7.909, 9.472], [5.224, 2.909, 4.507], [2.643, 4.013, 6.051], [5.312, 9.158, 8.575], [10.903, 0.512, 8.909], [2.948, 6.994, 6.961], [1.073, 2.747, 2.325], [2.2, 7.647, 1.069], [1.629, 2.589, 8.197], [3.494, 10.11, 2.098], [10.36, 0.901, 2.636], [7.816, 7.97, 5.534], [6.642, 10.96, 11.157], [6.385, 2.927, 8.651], [3.858, 1.94, 6.835], [5.128, 7.974, 2.935], [9.089, 0.62, 0.412], [11.074, 10.917, 6.301], [0.5, 9.918, 2.902], [9.278, 3.301, 3.162], [4.691, 0.319, 4.817], [0.905, 8.687, 7.984], [4.935, 8.506, 5.731], [8.387, 10.402, 4.624], [1.875, 9.101, 5.521], [8.859, 9.468, 11.012], [1.084, 5.438, 7.513], [5.508, 5.531, 4.008], [10.071, 7.063, 7.288], [3.796, 4.049, 8.511], [6.587, 6.876, 1.204], [10.885, 7.522, 9.779], [7.536, 4.093, 4.964], [1.359, 0.506, 4.313], [8.196, 8.24, 3.028], [10.303, 8.703, 4.706], [2.561, 11.204, 8.852], [9.877, 3.15, 0.8], [9.629, 9.393, 8.199], [6.886, 4.782, 10.942]], "Si": [[8.724, 8.821, 4.502], [2.633, 3.176, 2.09], [7.678, 5.854, 0.56], [10.183, 6.925, 11.1], [2.976, 3.19, 7.421], [10.681, 8.179, 8.305], [8.226, 10.929, 10.688], [5.921, 4.297, 4.944]], "Te": [[6.661, 8.654, 1.941], [2.694, 9.277, 0.48], [2.675, 8.803, 7.321], [4.214, 9.47, 3.916], [4.903, 4.108, 0.008], [3.614, 1.908, 4.764], [0.984, 0.646, 2.455], [5.672, 0.882, 1.169], [8.783, 3.477, 8.962], [8.596, 2.5, 4.9], [9.576, 0.001, 7.569], [6.447, 8.449, 6.862], [4.023, 5.871, 2.814], [10.214, 9.706, 1.34], [1.348, 1.139, 9.484], [4.964, 7.683, 9.88], [5.886, 4.67, 8.267], [10.613, 5.284, 6.845], [10.35, 4.567, 1.976]], "Ti": [[6.83, 0.062, 4.933], [2.13, 5.801, 5.717], [8.886, 1.869, 1.785], [0.428, 9.983, 4.865]]}}, "structure_relaxed_by_dft": {"cubic_cell_side_angstrom": 11.401, "positions_angstrom": {"Ba": [[1.867, 5.592, 10.157], [5.419, 0.551, 8.712]], "O": [[10.598, 7.943, 1.125], [6.111, 10.222, 3.606], [2.964, 3.77, 0.646], [6.705, 10.458, 6.676], [3.084, 6.66, 4.431], [7.298, 1.543, 5.947], [8.77, 6.745, 10.896], [4.331, 5.928, 11.052], [0.458, 5.966, 5.317], [7.866, 1.42, 3.524], [9.432, 2.416, 7.619], [8.741, 5.48, 1.782], [0.275, 10.402, 0.244], [3.62, 1.905, 2.626], [8.346, 0.166, 9.268], [7.938, 4.827, 8.03], [4.604, 1.389, 11.203], [7.113, 2.175, 1.077], [4.816, 8.896, 0.125], [5.309, 4.443, 1.903], [2.92, 4.359, 3.268], [10.417, 4.659, 8.909], [11.048, 5.596, 0.242], [5.553, 4.651, 6.545], [3.188, 7.98, 9.624], [5.249, 2.904, 4.558], [2.681, 4.086, 6.168], [5.354, 9.25, 8.674], [11.098, 0.541, 8.922], [2.913, 7.15, 7.05], [1.123, 2.741, 2.34], [2.337, 7.751, 1.135], [1.694, 2.594, 8.274], [3.648, 10.176, 2.138], [10.476, 0.964, 2.598], [7.932, 8.168, 5.655], [6.698, 11.129, 11.199], [6.438, 2.914, 8.805], [3.923, 1.966, 6.889], [5.263, 8.06, 3.013], [9.116, 0.631, 0.423], [11.158, 11.054, 6.318], [0.432, 10.076, 2.898], [9.324, 3.356, 3.123], [4.735, 0.308, 4.861], [0.929, 8.85, 8.121], [5.009, 8.645, 5.796], [8.454, 10.564, 4.674], [1.861, 9.281, 5.616], [8.897, 9.594, 11.168], [1.096, 5.486, 7.68], [5.465, 5.561, 4.167], [10.278, 7.159, 7.416], [3.87, 4.048, 8.618], [6.749, 7.043, 1.206], [11.047, 7.606, 9.902], [7.565, 4.086, 4.906], [1.307, 0.506, 4.304], [8.269, 8.367, 3.113], [10.405, 8.875, 4.734], [2.598, 11.367, 8.932], [9.952, 3.19, 0.774], [9.81, 9.532, 8.323], [6.954, 4.906, 11.115]], "Si": [[8.82, 8.98, 4.569], [2.687, 3.177, 2.135], [7.798, 5.98, 0.551], [10.335, 7.008, 11.225], [3.045, 3.212, 7.5], [10.847, 8.296, 8.435], [8.305, 11.063, 10.8], [5.956, 4.286, 5.018]], "Te": [[6.764, 8.77, 2.012], [2.845, 9.368, 0.539], [2.647, 8.957, 7.371], [4.328, 9.551, 3.969], [5.016, 4.205, 0.09], [3.667, 1.886, 4.809], [0.939, 0.647, 2.443], [5.747, 0.855, 1.118], [8.902, 3.481, 9.046], [8.674, 2.539, 4.862], [9.719, 11.391, 7.68], [6.509, 8.58, 6.936], [4.034, 5.902, 2.933], [10.302, 9.826, 1.328], [1.384, 1.163, 9.549], [5.019, 7.796, 9.974], [5.956, 4.644, 8.389], [10.777, 5.367, 6.991], [10.431, 4.597, 1.945]], "Ti": [[6.893, 0.048, 5.033], [2.153, 5.872, 5.856], [8.949, 1.894, 1.771], [0.404, 10.154, 4.889]]}}, "run_times": ["melt and quench on the learned potential PET-MAD-S 1.6 (with VASP's single points, to correct its pressure), 6 runs (97 to 100 atoms): 4,916 to 11,024 s each on 4 vCPUs (AMD EPYC, Intel Xeon).", "r²SCAN+rVV10 relaxation in VASP, 6 runs (97 to 100 atoms): 637 to 5,976 s each on 16 vCPUs (AMD EPYC).", "r²SCAN response to a field in VASP, 4 runs (100 atoms): 1,182 to 2,744 s each on 16 vCPUs (AMD EPYC, Intel Xeon).", "r²SCAN+rVV10 force constants in VASP, 4 runs (100 atoms): 465 to 1,491 s each on 16 vCPUs (AMD EPYC, Intel Xeon).", "r²SCAN+rVV10 elastic constants in VASP, 6 runs (97 to 100 atoms): 882 to 1,397 s each on 16 vCPUs (AMD EPYC, Intel Xeon).", "HSE06 levels in VASP, 4 runs (100 atoms): 188 to 438 s each on 16 vCPUs (AMD EPYC, Intel Xeon).", "r²SCAN optical spectrum in VASP, 4 runs (100 atoms): 722 to 841 s each on 16 vCPUs (AMD EPYC, Intel Xeon)."]}